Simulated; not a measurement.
{"formula": "ZnSiAs2", "space_group": "I-42d", "property": "core-level shift in X-ray photoemission", "of": {"line": "As 3d", "reference": "arsenic, in space group 166"}, "method": {"name": "r²SCAN without spin–orbit coupling, with a core electron taken out of one atom in a supercell of 64 atoms, and the valence electrons relaxed (ΔSCF). Our own script subtracts the reference crystal's result", "program": "VASP 6.6.1, with our DFT code and pydefect 0.10.1 for a charged supercell's images", "known_error": "In our tests on 31 lines of mostly covalent crystals with a gap and no oxygen or halogen, it missed the measured shifts by 0.3 eV on average, usually too high, and by about 0.9 in diamond, AlN and ZnS, while in ionic oxides most shifts were about 1 eV too high."}, "notes": ["The hole leaves the supercell charged. The screening part includes a correction of +0.17 eV for its periodic images, with the electrons' permittivity of 10.9 to 11.1 that our DFT code gives in r²SCAN.", "Counted from the valence band's top, as the known error's measurements of such crystals are too, a shift tells as much of that top as of the atom's charge. Counted from the Fermi level, as most spectra are, the line would lie higher by up to that top's real distance from the conduction band. The top is r²SCAN's, whose error differs between kinds of state, so a small shift between two crystals with unlike tops may be the functional's.", "A positive shift is a higher binding energy than the reference's. The initial-state part is from the level's depth in the ground state, and the screening part is positive where the hole is screened less well than in the reference. Satellites, vibrations and surfaces are left out.", "The level's depth is from the crystal's own cell, and the screening part from two runs of the supercell with the same settings, with the hole and without. There the hole's atom is a species of its own, and the others may have softer PAW files.", "The reference was calculated at its measured structure.", "The remaining notes are on the crystal's structure and ground state.", "The gap in r²SCAN is typically 20 to 30% too narrow, by our tests."], "caution": "Some of these results are doubtful; see the notes after them.", "values": {"binding_energy_from_the_valence_band_top_eV": 40.6, "binding_energy_shift_eV": -1.1, "initial_state_part_eV": -1.49, "screening_part_eV": 0.39, "counted_from": "the valence band's top", "reference_counted_from": "the Fermi level"}, "structure": {"cell": {"a": 5.606, "c": 10.926}, "sites": [["Zn", "4a", 0, 0, 0], ["Si", "4b", 0, 0, 0.5], ["As", "8d", 0.2628, 0.25, 0.125]], "relaxed_in": "r²SCAN", "starting_structure": "a calculated one from the Materials Project"}, "ground_state": {"method": "r²SCAN", "program": "our DFT code", "energy_above_hull_meV_per_atom": 0, "magnetic_order": "none"}, "notes_on_the_results": {"notes": ["In the supercell of the reference, arsenic, the hole raises the Fermi level by 0.2 eV, so these energies may all be too low by up to that much."]}, "run_times": {"this_property": ["Our DFT code, r²SCAN DFPT permittivity and Born charges with their ground state (8 atoms, 5×5×5 k-mesh, 8×8×8 k-mesh for the density and further k-points of its own for the field's response): 33 s on 16 vCPUs (AMD EPYC).", "pydefect, image-charge correction: 2 s on 4 vCPUs (AMD EPYC).", "Its runs, timed or not, include those on its reference."]}}